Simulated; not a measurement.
{"formula": "BaNbSbO6", "space_group": "P-31c", "property": "spin–orbit splittings at the band edges", "method": {"name": "r²SCAN with spin–orbit coupling", "program": "dft", "known_error": "In our tests on 11 semiconductors with no atom heavier than tellurium, r²SCAN's split-off energies were typically 5% under the measured ones (in Carrier and Wei, arXiv:cond-mat/0403409), while its gaps are usually too narrow, and its spin splittings have had only one test against measurement (Sakano et al., arXiv:1205.3005)."}, "notes": ["The bands, and so the gap, were made self-consistent with spin–orbit coupling, with no atom moved.", "The crystal has an inversion, which with time reversal keeps every level twofold, so no band's spins are split.", "The remaining notes are on the crystal's structure and ground state.", "In a wide-gap oxide of Ti, V, Nb, Ta, Mo or W, the gap in r²SCAN is typically 0 to 15% below the measured edge of absorption, by our tests."], "structure": {"cell": {"a": 5.368, "c": 11.401}, "sites": [["Ba", "2b", 0, 0, 0], ["Nb", "2c", "1/3", "2/3", 0.25], ["Sb", "2d", "2/3", "1/3", 0.25], ["O", "12i", 0.0012, 0.393, 0.6523]], "relaxed_in": "r²SCAN", "starting_structure": "a calculated one from the Alexandria database"}, "values": {"r²SCAN_gap_without_the_coupling_eV": 3.15, "r²SCAN_gap_with_the_coupling_eV": 3.14, "valence_top_at": "Γ", "conduction_bottom_at": "Γ", "valence_spin_splitting_meV": 0, "valence_spin_splitting_coefficient_α_eV_Å": 0, "conduction_spin_splitting_meV": 0, "conduction_spin_splitting_coefficient_α_eV_Å": 0}, "ground_state": {"method": "r²SCAN", "program": "dft", "energy_above_hull_meV_per_atom": 47, "magnetic_order": "none"}, "notes_on_the_results": {"notes": ["Without the coupling, neither edge is a threefold level that lies clear of the other bands, so no split-off energy is given."]}, "run_times": {"this_property": ["r²SCAN+SOC single point with band energies (18 atoms, 48 k-points, with a search for the band edges over many further k-points): 16 s on 16 vCPUs (AMD EPYC)."]}}